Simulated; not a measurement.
{"series": "Core levels after a step on hydroxylated anatase TiO₂(001), with 4.7 terminal OH per nm²: MMe₃ binds at O–H and loses Me as CH₄", "what_changes": "the central atom M", "about": "These values are gathered from the members' own records, and the series may have further members that aren't given here. A pair of members is compared in the methods that have both. The methods disagree on it if two put it in opposite orders, each by more than any stated margin, and it's otherwise too close to tell if one is within that margin. Signs are counted likewise. A percentage is null where the mean size is within the margin. Agreement between methods doesn't show that they're right.", "quantities": [{"quantity": "C 1s binding energy from the clean face's vacuum level, in eV", "methods_and_checks": ["Plane-wave PAW DFT in VASP 6.6.1, as the difference of total energies with and without a core hole, corrected on a surface for the hole's periodic images. Each functional takes the same structure, which r²SCAN+rVV10 in our DFT code relaxed, mostly from a learned potential's proposal. Each element's binding energies are tied to one measured line, so the functionals' agreement on their size shows little, and it's their changes between members that test them. The runs have a frozen core, and on our test molecules r²SCAN's 2p shifts of Al, Si, P and S were on average 6 to 7% larger than all-electron PySCF's, by up to 0.6 eV, and some metals' were off by as large a share or more. A small shift whose initial- and final-state parts nearly cancel can be off by a larger one. A member with unlike atoms of an element gives the sort that its note names. Unless the quantity names an element, that atom can be of another element from one member to the next, as the one that binds comes first. Outside metals each face has its own zero, its vacuum level, so a change of binding energy between faces includes that of their potentials, and spectra wouldn't show it as it stands. Members can differ in their site and coverage, and their own records have the known errors."], "members": [{"member": "Al (monomer)", "note": "1s of C in C2H6Al, bonded to 3 H and Al; the mean of 1 at 288.02 and 1 at 288.36 in r²SCAN; its own record has a doubt; its sort is unchecked against measurements", "r²SCAN": 288.19, "HSE06": 288.24, "PBEsol": 288.27}, {"member": "Ga", "note": "1s of C in C2H6Ga, bonded to 3 H and Ga; its sort is unchecked against measurements", "r²SCAN": 288.64, "HSE06": 288.67, "PBEsol": 288.72}, {"member": "In", "note": "1s of C in C2H6In, bonded to 3 H and In; its own record has a doubt; its sort is unchecked against measurements", "r²SCAN": 288.84, "HSE06": 288.9, "PBEsol": 288.94}], "agreement": {"margin": 0.1, "all methods": {"on_each_member's_sign": {"agree": 3, "disagree": 0}, "on_each_pair's_order": {"agree": 3, "disagree": 0}}, "HSE06 against r²SCAN": {"on_each_member's_sign": {"agree": 3, "disagree": 0}, "on_each_pair's_order": {"agree": 3, "disagree": 0}, "mean_difference": 0.0467, "mean_absolute_difference_as_percent_of_the_mean_size": 0.0, "mean_absolute_difference_in_changes_between_members_as_percent_of_their_mean_size": 4.6}, "PBEsol against r²SCAN": {"on_each_member's_sign": {"agree": 3, "disagree": 0}, "on_each_pair's_order": {"agree": 3, "disagree": 0}, "mean_difference": 0.0867, "mean_absolute_difference_as_percent_of_the_mean_size": 0.0, "mean_absolute_difference_in_changes_between_members_as_percent_of_their_mean_size": 3.1}}}, {"quantity": "shift from the substrate's own line, of a surface atom that the species has changed, in eV", "methods_and_checks": ["Plane-wave PAW DFT in VASP 6.6.1, as the difference of total energies with and without a core hole, corrected on a surface for the hole's periodic images. Each functional takes the same structure, which r²SCAN+rVV10 in our DFT code relaxed, mostly from a learned potential's proposal. Each element's binding energies are tied to one measured line, so the functionals' agreement on their size shows little, and it's their changes between members that test them. The runs have a frozen core, and on our test molecules r²SCAN's 2p shifts of Al, Si, P and S were on average 6 to 7% larger than all-electron PySCF's, by up to 0.6 eV, and some metals' were off by as large a share or more. A small shift whose initial- and final-state parts nearly cancel can be off by a larger one. A member with unlike atoms of an element gives the sort that its note names. Unless the quantity names an element, that atom can be of another element from one member to the next, as the one that binds comes first. Outside metals each face has its own zero, its vacuum level, so a change of binding energy between faces includes that of their potentials, and spectra wouldn't show it as it stands. Members can differ in their site and coverage, and their own records have the known errors."], "members": [{"member": "Al (monomer)", "note": "1s of surface O bonded to Ti, and to Al of the species; its own record has a doubt; its sort is unchecked against measurements", "r²SCAN": -0.05, "HSE06": -0.15, "PBEsol": -0.01}, {"member": "Ga", "note": "1s of surface O bonded to Ti, and to Ga of the species; its sort is unchecked against measurements", "r²SCAN": -0.15, "HSE06": -0.25, "PBEsol": -0.08}, {"member": "In", "note": "1s of surface O bonded to Ti, and to In of the species; its own record has a doubt; its sort is unchecked against measurements", "r²SCAN": -0.27, "HSE06": -0.37, "PBEsol": -0.19}], "agreement": {"margin": 0.1, "all methods": {"on_each_member's_sign": {"agree": 1, "disagree": 0, "too_close_to_tell": 2}, "on_each_pair's_order": {"agree": 2, "disagree": 0, "too_close_to_tell": 1}}, "HSE06 against r²SCAN": {"on_each_member's_sign": {"agree": 2, "disagree": 0, "too_close_to_tell": 1}, "on_each_pair's_order": {"agree": 2, "disagree": 0, "too_close_to_tell": 1}, "mean_difference": -0.1, "mean_absolute_difference_as_percent_of_the_mean_size": 63.8, "mean_absolute_difference_in_changes_between_members_as_percent_of_their_mean_size": 0.0}, "PBEsol against r²SCAN": {"on_each_member's_sign": {"agree": 1, "disagree": 0, "too_close_to_tell": 2}, "on_each_pair's_order": {"agree": 2, "disagree": 0, "too_close_to_tell": 1}, "mean_difference": 0.0633, "mean_absolute_difference_as_percent_of_the_mean_size": 40.4, "mean_absolute_difference_in_changes_between_members_as_percent_of_their_mean_size": 18.2}}}]}